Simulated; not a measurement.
{"formula": "TlPmGeS4", "space_group": "P2_1/m", "property": "relaxed structure and formation energy", "method": {"name": "r²SCAN+rVV10", "program": "our DFT code"}, "notes": ["A learned potential took the relaxation's first steps, and DFT finished it. No distortion of lower symmetry was looked for, except any that an order of spins or orbitals brings, so the crystal may be unstable against one.", "The values with spin–orbit coupling rest on a further run, with no atom moved. All the others leave it out. In our tests on six compounds, our DFT code and VASP differed by 0.01 eV per atom on average in the coupling's effect on the formation energy.", "The hull is built from a list of measured and predicted phases of these elements, in the same method. Most of those were relaxed by a learned potential and then loosely by DFT, which in a few left the potential's cell as it was.", "The density takes Pm's mass number as 145.", "A label such as S1 counts that element's sites, in the structure's order.", "Our list of phases has no other structure of this formula, so none was compared.", "Pm is calculated as trivalent, with its 4f electrons held in the core, so their moment and levels are left out. Its PAW file is pslibrary's, regenerated with an added f projector that was set by agreement with VASP.", "Holding 4f in the core leaves false steps in formation energy from one lanthanide to the next. The energy above the hull mostly cancels these steps. A frozen 4f shell overstates the lanthanides' contraction. In our r²SCAN tests against measured cells, insulators' volumes were typically 2% too large with Pr or Nd and 1 to 2% too small with Dy to Tm, against 0.5% too large with Y, La or Lu.", "Promethium has no stable isotope, so this crystal is radioactive.", "The gap in r²SCAN+rVV10 is usually too narrow, but the 4f levels that are left out, above all Pr's and Tb's, can really lie inside a wide gap, and make the real one narrower still.", "Its values with spin–orbit coupling are our DFT code's without it, plus the changes that VASP finds in r²SCAN, since our DFT code can't add it with our PAW files that hold 4f electrons in the core."], "structure": {"cell": {"a": 6.539, "b": 6.583, "c": 8.583, "beta": 107.87}, "sites": [["Tl", "2e", 0.2387, 0.25, 0.4341], ["Pm", "2e", 0.267, 0.25, 0.944], ["Ge", "2e", 0.7174, 0.25, 0.8146], ["S", "2e", 0.9168, 0.25, 0.0756], ["S", "2e", 0.9146, 0.25, 0.6505], ["S", "4f", 0.5076, 0.0088, 0.2213]], "relaxed_in": "r²SCAN+rVV10", "before_relaxation": {"source": "a calculated one from the Alexandria database", "space_group": "P2_1/m", "cell": {"a": 6.629, "b": 6.673, "c": 8.807, "beta": 106.82}, "sites": [["Tl", "2e", 0.2352, 0.25, 0.4302], ["Pm", "2e", 0.2699, 0.25, 0.9454], ["Ge", "2e", 0.7249, 0.25, 0.822], ["S", "2e", 0.9213, 0.25, 0.0752], ["S", "2e", 0.9258, 0.25, 0.662], ["S", "4f", 0.4993, 0.0074, 0.2134]]}}, "values": {"formation_energy_eV_per_atom": -1.189, "energy_above_hull_meV_per_atom": 0, "band_gap_eV": 2.26, "gap_is_direct": false, "least_direct_gap_eV": 2.37, "density_g_per_cm3": 5.2, "volume_Å3_per_atom": 25.12, "magnetic_order_without_4f_moments": "none", "formation_energy_with_spin_orbit_eV_per_atom": -1.167, "band_gap_with_spin_orbit_eV": 2.23, "least_direct_gap_with_spin_orbit_eV": 2.31, "dimensions_of_bonding": 3, "is_polar": false, "nearest_neighbours_Å": {"Ge–S": 2.18, "Pm–S": 2.85, "Tl–S": 3.15}, "neighbours": {"Tl": "8 S at 3.15 to 3.45 Å", "Pm": "8 S (2 at 2.85, 4 at 2.89 and 2 at 3.49 Å) and 2 Ge at 3.42 and 3.45 Å [1 more S at 4.05 Å]", "Ge": "4 S (1 at 2.18, 2 at 2.21 and 1 at 2.22 Å) [GeS₄ tetrahedron, angles 101 to 114°]", "S1": "1 Ge at 2.22 Å, 3 Pm (1 at 2.85 and 2 at 3.49 Å) and 1 Tl at 3.15 Å", "S2": "1 Ge at 2.18 Å, 1 Pm at 2.85 Å and 3 Tl (1 at 3.22 and 2 at 3.45 Å)", "S3": "1 Ge at 2.21 Å, 2 Pm at 2.89 Å and 2 Tl at 3.30 and 3.37 Å"}, "shortest_distances_of_other_pairs_Å": {"Tl–Ge": 3.77}, "lowest_mixture_of_other_formulas": [{"formula": "Tl2Ge2S5", "space_group": "C2/c", "share_of_atoms": 0.643, "formation_energy_eV_per_atom": -0.485, "structure_is_from": "the Materials Project"}, {"formula": "Pm2S3", "space_group": "Pnma", "share_of_atoms": 0.357, "formation_energy_eV_per_atom": -2.428, "structure_is_by_analogy": true}], "energy_above_that_mixture_meV_per_atom": -10}, "notes_on_the_results": {"notes": ["Through its 8 S, Tl shares faces with 2 Pm, edges with 4 Tl, 2 Pm and 3 Ge, and corners with 2 Tl, 4 Pm and 2 Ge. Through its 8 S, Pm shares faces with 2 Tl, edges with 2 Tl, 4 Pm and 4 Ge, and corners with 4 Tl and 2 Pm. Through its 4 S, Ge shares edges with 3 Tl and 4 Pm, and corners with 2 Tl.", "The formation energy is relative to hcp Tl, double hcp Pm, diamond Ge and orthorhombic S₈.", "No moments survive from a start with parallel spins.", "The band gap is indirect, from Γ to the zone-boundary point k = (0.5, 0, −0.5). The least direct gap lies at a point near k = (0.1, 0, −0.19). Here k is in the reciprocal axes of the conventional cell.", "In VASP's r²SCAN, the gap with spin–orbit coupling is 2.25 eV, against 2.28 eV without it."], "on_the_method": {"known_error": "On compounds with a large volume per atom in our tests, it missed measured formation enthalpies by 0.06 eV per atom and volumes by 1.7% on average. Its competing phases and elements may have used any of our builds. Put on one zero, their energies agreed within 0.13 meV per atom in nine of ten, but about one magnetic run in fifty ended in another state."}}, "run_times": {"relaxation_and_ground_state": ["The learned potential PET-OMat, first guess at the structure, which DFT may not use (14 atoms): 14 s on 4 vCPUs (Intel Xeon).", "Our DFT code, r²SCAN+rVV10 single point (14 atoms, 24 k-points, spin-polarised): 25 s on 4 vCPUs (Intel Xeon).", "Our DFT code, r²SCAN+rVV10 relaxation, 2 runs (14 atoms): 11 s (24 k-points, 8 steps) and 15 s (120 k-points, 2 steps) on 16 vCPUs (Intel Xeon).", "Our DFT code, r²SCAN+rVV10 single point with band energies, 2 runs (14 atoms, 24 k-points): 10 s (bands at 27 k-points) and 20 s (bands at 75 k-points) on 16 vCPUs (Intel Xeon).", "Our DFT code, r²SCAN+rVV10 single point with band energies (14 atoms, 24 k-points, bands at 10 k-points): 19 s on 4 vCPUs (Intel Xeon)."]}}